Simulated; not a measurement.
{"formula": "LiCrV2O7", "space_group": "C2", "property": "orbital make-up of the electronic states", "method": {"name": "r²SCAN+U (U = 1 eV on Cr and 1 eV on V), with Löwdin's projections of the states", "program": "our DFT code", "known_error": "In our tests on eleven compounds of Cr to Ni, VASP's U, which acts on other orbitals than our DFT code's, gave the d states 1 to 9 points more of the valence edge, in one made the lowest empty state another band's, and moved the d states' centre up by up to 0.4 eV and the anion's p down by up to 0.6 in the five where those were compared, while another choice of orbitals often changes a share by 10 to 60% of itself."}, "notes": ["Our DFT code projects the states on free atoms' orbitals, made orthogonal by Löwdin's method, and our own script averages over energy, so counts and shares are approximate.", "A shell's centre is the mean energy of the middle 80% of its filled states, over all its element's atoms, and its marks are the means around their 10% and 90% points. Its count includes its share of the bonds, so a formally empty shell has one too.", "What a shell has below the lowest energy that is counted, as in the 2s bands of N, O and F, is left out, so its count can be short.", "Energies are from the valence-band top, and states are counted down to −12 eV. A shell may have gaps between its marks, so its centre is a mean and needn't be a level. Weight in a distant band can pull a mark far out, and the centre too.", "The U lowers the filled states of the shell that it acts on and raises the empty ones, so these figures depend on its size.", "The shares of the highest filled and the lowest empty state are means over any states that are degenerate with them. Those within 0.3 eV can differ, since a flatter band nearby can outweigh that state.", "The rest of the states lies in shells that aren't named, such as most elements' outer s, or in no orbital, as between the atoms. Most metals' empty p shells aren't projected on, so their neighbours' counts and shares take in part of that weight.", "The remaining notes are on the crystal's structure and ground state.", "In our tests on oxides, the gap in r²SCAN with a U missed measured ones by 0.5 eV on average, and was about as often too wide as too narrow.", "r²SCAN+U can choose the wrong magnetic order, or give one to a crystal that really has none."], "caution": "The crystal's structure or ground state is in some doubt; see the notes after the results.", "values": {"filled_shells": {"Cr 3d": {"electrons_per_atom": 4.0, "centre_eV": -2.44, "lower_mark_eV": -5.1, "upper_mark_eV": -0.3}, "V 3d": {"electrons_per_atom": 2.9, "centre_eV": -4.33, "lower_mark_eV": -5.4, "upper_mark_eV": -2.3}, "O 2p": {"electrons_per_atom": 4.8, "centre_eV": -3.38, "lower_mark_eV": -5.2, "upper_mark_eV": -1.6}}, "shares_within_0.3_eV_of_the_valence_band_top_percent": {"Cr 3d": 51, "O 2p": 43, "V 3d": 4, "the rest": 3}, "shares_within_0.3_eV_of_the_conduction_band_bottom_percent": {"V 3d": 62, "Cr 3d": 16, "O 2p": 16, "the rest": 6}, "shares_of_the_highest_filled_state_percent": {"O 2p": 49, "Cr 3d": 48, "V 3d": 2, "the rest": 2}, "shares_of_the_lowest_empty_state_percent": {"V 3d": 59, "Cr 3d": 22, "O 2p": 13, "the rest": 6}, "other_spins_edge_below_the_valence_band_top_eV": 1.22, "other_spins_edge_above_the_conduction_band_bottom_eV": 0.23, "top_and_bottom_have_opposite_spins": false}, "structure": {"cell": {"a": 6.917, "b": 8.048, "c": 4.798, "beta": 104.94}, "sites": [["Li", "2a", 0, 0, 0], ["Cr", "2a", 0, 0.3684, 0], ["V", "4c", 0.2089, 0.7234, 0.4111], ["O", "2b", 0, 0.8172, 0.5], ["O", "4c", 0.1094, 0.191, 0.275], ["O", "4c", 0.1383, 0.5378, 0.2674], ["O", "4c", 0.2382, 0.354, 0.8401]], "relaxed_in": "r²SCAN+U (U = 1 eV on Cr and 1 eV on V)", "starting_structure": "a calculated one from the Open Quantum Materials Database"}, "ground_state": {"method": "r²SCAN+U", "program": "our DFT code", "energy_above_hull_meV_per_atom": 0, "magnetic_order": "ferromagnetic", "kind_of_order_is_decided_in_this_method": false}, "notes_on_the_results": {"notes": ["The remaining notes are on the crystal's structure and ground state.", "The magnetic order is undecided, since the lowest states are too close to rank with confidence.", "The gap depends on the order: in r²SCAN+U and on the same k-points, another state, with opposed spins and no net moment, has a gap that is 0.38 eV wider."]}, "run_times": {"this_property": ["Our DFT code, r²SCAN+U single point with density of states (11 atoms, 150 k-points, 1,452-point k-mesh for the density of states, spin-polarised): 85 s on 16 vCPUs (Intel Xeon)."]}}